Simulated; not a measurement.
{"formula": "SiO2", "space_group": "P6_3/mmc", "property": "band gap under pressure", "method": {"name": "r²SCAN, from cells of slightly less and more volume with the shape and atoms relaxed, at 0 K", "program": "dft", "known_error": "In our tests of r²SCAN on nine mostly stiff crystals without moments, the gap's dE/d ln V was on average 1.0 eV from the measured one and its dE/dP 7 meV per GPa, though a soft crystal's error per GPa can be many times that."}, "notes": ["The remaining notes are on the crystal's structure and ground state.", "The gap in r²SCAN is typically 20 to 30% too narrow, by our tests."], "caution": "Some of these results are doubtful; see the notes after them.", "structure": {"cell": {"a": 5.234, "c": 8.541}, "sites": [["Si", "4f", "1/3", "2/3", 0.0624], ["O", "2c", "1/3", "2/3", 0.25], ["O", "6g", 0.5, 0, 0]], "relaxed_in": "r²SCAN", "starting_structure": "a calculated one from the Materials Project"}, "values": {"gap_slope_with_pressure_meV_per_GPa": null, "gap_slope_with_log_volume_eV": null, "least_direct_gap_slope_with_log_volume_eV": null, "hydrostatic_bulk_modulus_GPa": 158}, "measured": ["Measured on SiO2 (amorphous, fused quartz): bulk modulus 36.4 GPa (ultrasonic).", "Measured on SiO2 (amorphous, fused silica): bulk modulus 37 GPa (approximate value).", "Measured on SiO2 (amorphous): bulk modulus 36.5 GPa (isothermal)."], "ground_state": {"method": "r²SCAN", "program": "dft", "energy_above_hull_meV_per_atom": 24, "band_gap_eV": 6.06, "magnetic_order": "none"}, "notes_on_the_results": {"notes": ["With 2% less and more volume (steps of 0.02 in ln V), and the shape and atoms relaxed, the pressure changes by +3.28 and −3.03 GPa, which is a bulk modulus of 158 GPa. Each 1% of volume changes a by 0.33% and c by 0.34%.", "The r²SCAN gap changes by +41 meV when squeezed and by −54 meV when stretched. Those make no single slope. The squeezed side alone gives a dE/d ln V of −2.07 eV and the stretched side −2.69, and neither counts as a result.", "The least direct gap changes by +41 meV when squeezed and by −54 meV when stretched. Those make no single slope. The squeezed side alone gives a dE/d ln V of −2.07 eV and the stretched side −2.69, and neither counts as a result.", "The remaining notes are on the crystal's structure and ground state.", "The crystal lies 24 meV per atom above another structure of this formula, a measured one (COD 9005017) in space group P3_221."]}, "run_times": {"this_property": ["r²SCAN relaxation in a fixed cell, 5 runs (12 atoms, 245 k-points): from 4 s (1 step) to 9 s (3 steps) on 16 vCPUs (AMD EPYC), summing to 34 s.", "r²SCAN single point with band energies, 3 runs (12 atoms, 75 k-points, bands at 21 k-points): 7 s each on 4 vCPUs (AMD EPYC), summing to 21 s.", "Together these used 10 vCPU-minutes."]}}